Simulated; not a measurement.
{"formula": "Ba2FePaS5", "space_group": "Cmc2_1", "property": "orbital make-up of the electronic states", "method": {"name": "r²SCAN+rVV10, with Löwdin's projections of the states", "program": "our DFT code", "known_error": "In our tests on 61 crystals, our DFT code and VASP agreed within 0.05 eV on a centre and 1 point on a share nine times in ten, but another choice of orbitals often changes a share by 10 to 60% of itself, and typically moves a centre by 0.1 eV, or by 0.3 for an early metal's d and 0.7 for a metal's p."}, "notes": ["Our DFT code projects the states on free atoms' orbitals, made orthogonal by Löwdin's method, and our own script averages over energy, so counts and shares are approximate.", "A shell's centre is the mean energy of the middle 80% of its filled states, over all its element's atoms, and its marks are the means around their 10% and 90% points. Its count includes its share of the bonds, so a formally empty shell has one too.", "Energies are from the valence-band top, and states are counted down to −12 eV, or −17 for Ba 5p, Pa 6d and S 3p. A shell may have gaps between its marks, so its centre is a mean and needn't be a level. Weight in a distant band can pull a mark far out, and the centre too.", "In reality the 5f states of Pa are much changed by spin–orbit coupling and by correlation, which are left out, so their figures are only a rough guide.", "The shares of the highest filled and the lowest empty state are means over any states that are degenerate with them. Those within 0.3 eV can differ, since a flatter band nearby can outweigh that state.", "The rest of the states lies in shells that aren't named, such as most elements' outer s, or in no orbital, as between the atoms. Most metals' empty p shells aren't projected on, so their neighbours' counts and shares take in part of that weight.", "The empty d shell of Ba is projected on for the shares, and not for the counts.", "The d shells of Ba and Pa are wide enough to take in part of the neighbours' states, so their weight in the filled states can be too high.", "These states are calculated without spin–orbit coupling, which would split Ba 5p.", "The remaining notes are on the crystal's structure and ground state.", "Few compounds of Pa have been made, so a missing competing phase is likelier than usual.", "Without a U, the gap in r²SCAN+rVV10 of a compound with moments on an open d shell can be several times too narrow.", "r²SCAN+rVV10 can choose the wrong magnetic order, or give one to a crystal that really has none.", "r²SCAN puts the magnetic metals Cr, Fe and Co too low in energy beside many of their compounds, so this crystal's energy above the hull may be too high."], "caution": "The crystal's structure or ground state is in some doubt; see the notes after the results.", "values": {"filled_shells": {"Ba 5p": {"electrons_per_atom": 6.0, "centre_eV": -13.12, "lower_mark_eV": -14.0, "upper_mark_eV": -11.9}, "Fe 3d": {"electrons_per_atom": 6.5, "centre_eV": -2.84, "lower_mark_eV": -4.7, "upper_mark_eV": -0.4}, "Pa 6d": {"electrons_per_atom": 2.8, "centre_eV": null, "lower_mark_eV": null, "upper_mark_eV": -1.7}, "Pa 5f": {"electrons_per_atom": 1.7, "centre_eV": -1.87, "lower_mark_eV": -3.8, "upper_mark_eV": -0.1}, "S 3p": {"electrons_per_atom": 4.9, "centre_eV": -3.22, "lower_mark_eV": -4.8, "upper_mark_eV": -1.8}}, "shares_within_0.3_eV_of_the_valence_band_top_percent": {"Fe 3d": 38, "Pa 5f": 36, "S 3p": 10, "Pa 6d": 9, "Ba 5d": 4, "the rest": 4}, "shares_within_0.3_eV_of_the_conduction_band_bottom_percent": {"Pa 5f": 69, "Fe 3d": 10, "Pa 6d": 9, "Ba 5d": 5, "S 3p": 3, "the rest": 3}, "shares_of_the_highest_filled_state_percent": {"Fe 3d": 38, "Pa 5f": 35, "S 3p": 11, "Pa 6d": 10, "Ba 5d": 3, "the rest": 4}, "shares_of_the_lowest_empty_state_percent": {"Pa 6d": 41, "Ba 5d": 34, "Pa 5f": 7, "S 3p": 5, "Fe 3d": 4, "the rest": 9}}, "structure": {"cell": {"a": 4.078, "b": 17.461, "c": 12.866}, "sites": [["Ba", "4a", 0, 0.117, 0], ["Ba", "4a", 0, 0.1208, 0.355], ["Fe", "4a", 0, 0.4389, 0.251], ["Pa", "4a", 0, 0.188, 0.6718], ["S", "4a", 0, 0.0359, 0.6676], ["S", "4a", 0, 0.3032, 0.0306], ["S", "4a", 0, 0.3096, 0.3142], ["S", "4a", 0, 0.3389, 0.6771], ["S", "4a", 0, 0.4973, 0.41]], "relaxed_in": "r²SCAN+rVV10", "starting_structure": "a calculated one from the Alexandria database"}, "ground_state": {"method": "r²SCAN+rVV10", "program": "our DFT code", "energy_above_hull_meV_per_atom": 29, "magnetic_order": "antiferromagnetic"}, "notes_on_the_results": {"notes": ["Part of Pa 6d lies far down, among the s bands, which pull its lower mark down to −13.4 eV, and can pull its centre too, which comes out at −5.29 eV, so neither is given as a value.", "The highest energy at which Ba 5p holds most of the states is −12.70 eV, and the next band begins 0.10 eV above that.", "The remaining notes are on the crystal's structure and ground state.", "The ground state's band edges weren't searched for again with spin–orbit coupling, so its gap with that may be too wide."]}, "run_times": {"this_property": ["Our DFT code, r²SCAN+rVV10 single point with density of states, 2 runs (36 atoms, 48 k-points, 245-point k-mesh for the density of states, spin-polarised): 11 to 13 min each on 16 vCPUs (Intel Xeon).", "Of these, the runs added for the analysis of the shells (methods run: r²SCAN+rVV10) used 2.9 vCPU-hours.", "Of these, the runs added for the analysis of the band edges (methods run: r²SCAN+rVV10) used 3.6 vCPU-hours.", "A calculation may also rest on runs that weren't added for it."]}}